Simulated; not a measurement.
{"formula": "DyRhIn", "space_group": "P-62m", "property": "phonon spectrum", "method": {"name": "harmonic phonons by finite displacements in r²SCAN", "program": "Our DFT code for the forces and phonopy 4.13 for the interpolation, with our own scripts for the force constants and sums", "known_error": "In our tests of r²SCAN, 11 of 136 crystals with a measured structure had an imaginary mode, and in 7 crystals whose lowest mode was at 20i to 73i cm⁻¹, VASP's lay within 9 cm⁻¹ of it."}, "notes": ["The force constants are from frozen waves at 6 distinct wavevectors, on a superlattice that is at least 14 Å across. The softest waves were calculated again with more k-points.", "The electrons are smeared by 0.15 eV, which weakens any anomaly that comes from the Fermi surface.", "The zone's boundary is listed only where a wave doubles the cell.", "In a metal an imaginary mode can depend on the functional: in our test on a compound without moments, one of about 70i cm⁻¹ in r²SCAN was a real 75 in PBEsol.", "The k-points can move a metal's low modes far: in our tests a denser mesh raised one by half in one metal, and made a large imaginary one real in another.", "The dispersion's lines are in the reciprocal axes of the conventional cell, and run from Γ up to the wave that doubles the primitive cell. A point with * is interpolated, which is least sure for the lowest branches, and can make a real mode imaginary.", "A negative frequency is an imaginary one.", "Our tests of these vibrations against measurement had no crystal with a partly filled 4f shell in the core.", "The remaining notes are on the crystal's structure and ground state.", "A real form can lie above another if it is made at high pressure or temperature. DFT can also misrank two forms, as r²SCAN puts rutile above anatase, and hcp Co above bcc.", "Dy is calculated as trivalent, with its 4f electrons held in the core, so their moment and levels are left out. Its PAW file is pslibrary's, regenerated with an added f projector that was set by agreement with VASP."], "caution": "Some of these results are doubtful; see the notes after them.", "values": {"has_imaginary_modes": true, "most_imaginary_frequency_cm-1": -25, "most_imaginary_at": "L", "highest_frequency_cm-1": 199, "optical_frequencies_at_gamma_cm-1": [70, 70, 74, 74, 84, 85, 91, 91, 98, 100, 110, 115, 115, 125, 125, 127, 127, 139, 146, 146, 163, 163, 169, 185], "frequencies_at_zone_boundary_cm-1": {"L": [-25, 50, 52, 66, 74, 77, 80, 82, 82, 90, 92, 93, 94, 102, 103, 107, 108, 122, 130, 138, 142, 146, 150, 151, 154, 158, 197], "M": [41, 43, 55, 61, 64, 78, 81, 83, 89, 96, 96, 101, 104, 107, 109, 112, 114, 128, 129, 132, 135, 139, 143, 162, 166, 167, 186], "A": [43, 51, 51, 63, 74, 74, 78, 78, 85, 90, 95, 95, 99, 99, 103, 112, 113, 113, 117, 136, 138, 138, 154, 154, 161, 161, 195]}, "dispersion_cm-1": {"(ζ, 0, 0)": {"ζ = 0": [0, 0, 0, 70, 70, 74, 74, 84, 85, 91, 91, 98, 100, 110, 115, 115, 125, 125, 127, 127, 139, 146, 146, 163, 163, 169, 185], "ζ = 1/4*": [20, 29, 47, 61, 67, 78, 80, 81, 87, 90, 96, 97, 100, 108, 114, 114, 123, 127, 128, 129, 138, 142, 145, 162, 164, 168, 186], "ζ = 1/2": [41, 43, 55, 61, 64, 78, 81, 83, 89, 96, 96, 101, 104, 107, 109, 112, 114, 128, 129, 132, 135, 139, 143, 162, 166, 167, 186]}, "(ζ, ζ, 0)": {"ζ = 0": [0, 0, 0, 70, 70, 74, 74, 84, 85, 91, 91, 98, 100, 110, 115, 115, 125, 125, 127, 127, 139, 146, 146, 163, 163, 169, 185], "ζ = 1/3*": [47, 47, 51, 61, 67, 67, 87, 87, 94, 98, 98, 101, 101, 104, 105, 114, 118, 118, 131, 131, 136, 141, 141, 165, 165, 166, 186], "ζ = 1/2": [41, 43, 55, 61, 64, 78, 81, 83, 89, 96, 96, 101, 104, 107, 109, 112, 114, 128, 129, 132, 135, 139, 143, 162, 166, 167, 186]}, "(0, 0, ζ)": {"ζ = 0": [0, 0, 0, 70, 70, 74, 74, 84, 85, 91, 91, 98, 100, 110, 115, 115, 125, 125, 127, 127, 139, 146, 146, 163, 163, 169, 185], "ζ = 1/4": [45, 45, 64, 64, 70, 77, 79, 79, 82, 91, 97, 97, 100, 100, 101, 111, 118, 118, 127, 141, 141, 146, 146, 157, 162, 162, 198], "ζ = 1/2": [43, 51, 51, 63, 74, 74, 78, 78, 85, 90, 95, 95, 99, 99, 103, 112, 113, 113, 117, 136, 138, 138, 154, 154, 161, 161, 195]}}, "density_of_states": {"bin_width_cm-1": 10, "percent_of_modes": [0, 0, 1, 2, 2, 5, 5, 7, 11, 13, 8, 7, 5, 8, 8, 5, 6, 0, 1, 3], "percent_imaginary": 0.4}, "mean_frequency_cm-1": null, "zero_point_energy_meV_per_atom": null, "vibrational_entropy_J_per_K_mol_atoms": null, "isochoric_heat_capacity_J_per_K_mol_atoms": null}, "structure": {"cell": {"a": 7.469, "c": 3.9}, "sites": [["Dy", "3f", 0.4068, 0, 0], ["Rh", "1a", 0, 0, 0], ["Rh", "2d", "1/3", "2/3", 0.5], ["In", "3g", 0.7437, 0, 0.5]], "relaxed_in": "r²SCAN", "starting_structure": "a measured one from the Crystallography Open Database"}, "ground_state": {"method": "r²SCAN", "program": "our DFT code", "energy_above_hull_meV_per_atom": 6, "magnetic_order_without_4f_moments": "none"}, "notes_on_the_results": {"notes": ["There are imaginary modes at 1 of the 6 wavevectors that were calculated. The lowest calculated mode is 25i cm⁻¹ at L. It has 48% of its kinetic energy on Rh and 42% on In. Rh moves furthest. So the crystal, as calculated, would distort at 0 K, unless zero-point motion prevents it. Heat can make such a structure stable, which harmonic phonons can't show.", "The sums over the modes don't count as values, since they need every mode to be real. With every imaginary mode, which is 0.3% of all, taken as a real one of the same size, the sums over the zone give a mean frequency of 107 cm⁻¹, a zero-point energy of 20.0 meV per atom, and at 298 K an entropy of 43.6 and a heat capacity of 24.3 J/(K·mol of atoms). The lowest gap in the spectrum runs from 169 to 185 cm⁻¹.", "The remaining notes are on the crystal's structure and ground state.", "The crystal lies 6 meV per atom above another structure of this formula, one built by analogy with a form of LuRhIn, in space group Pnma."]}, "run_times": {"this_property": ["Our DFT code, r²SCAN single point (9 atoms, 768 k-points): 72 s on 4 vCPUs (Intel Xeon).", "Our DFT code, r²SCAN single point, 48 runs: from 45 s (9 atoms, 2,000 k-points) to 11 min (18 atoms, 1,000 k-points) on 16 vCPUs, summing to 3.9 h.", "phonopy, phonon spectrum and thermal properties from given force constants (9 atoms): 1 s on 4 vCPUs (Intel Xeon).", "phonopy, phonon density of states from given force constants (9 atoms): 1 s on 4 vCPUs (Intel Xeon).", "phonopy, phonon dispersion from given force constants (9 atoms): 1 s on 4 vCPUs (Intel Xeon).", "Together these used 63 vCPU-hours."]}}